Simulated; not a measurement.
{"step": "CHCHCCHO* → CHCHCCO* + H*", "face": "Rh(100)", "about": "Part of a network of reactions for the thermal atomic layer deposition of Rh on itself. The slab was cut from the crystal at rev-vdW-DF2's lattice (a = 3.811 Å), and is 7.6 Å thick, with its lowest 60% of atoms held. In rev-vdW-DF2 its surface energy is 14% above that of the lowest face that was tried, (111). In rev-vdW-DF2's tests of this slab with Cl, CO and an adatom, a finer k-mesh than the energies' moved an energy of adsorption by up to 0.01 eV (0.6%), a wider cell (where the site was the same) by 0.007 eV (0.4%), and more held layers by 0.02 eV (1.1%), where the percentages are of those energies' mean size.", "method": "Plane-wave PAW DFT in our DFT code. rev-vdW-DF2 made the structures and vibrations, from starts that learned potentials proposed, and r²SCAN+rVV10, optB88-vdW and RPBE are single points on those structures. optB88-vdW is close kin to rev-vdW-DF2, so their agreement shows little, and RPBE has no dispersion, so it binds large fragments too weakly. A star marks what is adsorbed. Each fragment is alone in its cell on a clean face, where a film that grows is crowded and rough. Energies are electronic, with no zero-point energy unless they say so. The slab is Rh80, with its lowest 48 atoms held, in a cell of 1.16 nm² by 25 Å, with a dipole correction. Its k-mesh is 2×2 shifted for structures and 3×3 for energies, which are extrapolated from a Gaussian smearing of 0.2 eV. Each energy had a search for lower electronic states. rev-vdW-DF2's also tested for a magnet, and the other methods have spin only where it found one. Wavenumbers are with the slab held still, so by the reduced mass the stretch of a bond to one of its atoms is too low, by up to about half where that atom is much the lighter. Reactants and products are each at their lowest found, and apart, from runs that aren't among those timed here. Atoms count as bonded within 1.22 times the sum of their covalent radii plus 0.1 Å, and hollows of different stacking aren't told apart.", "search": "The learned potential PET-MAD began 18 scans and 40 guesses with the bonds half made, and refined the lowest, which it also tried at 24 other places. Another learned potential climbed from 32 copies of the lowest tops. DFT tried 3 of the lowest paths, and a lower one may exist. Moves between sites and conformers are taken to be faster than the step. One calculator jumped between all these structures, which is the likely cause of any warning on its trajectory's energy.", "known_errors": ["Against 15 barriers of small molecules on Ru, Rh, Ir and NiAl, derived from measurements (three are those of functionals that match molecular beams, one of them RPBE), the mean absolute error was 0.41 eV (46% of the mean size) in rev-vdW-DF2, 0.50 (55%) in r²SCAN+rVV10, 0.35 (39%) in optB88-vdW and 0.16 (18%) in RPBE. On average rev-vdW-DF2 put the 7 from the gas 0.56 eV (77%) too low, the 5 splittings on the surface 0.29 eV (31%) too low and the 3 recombinations 0.28 eV (22%) too high. In rev-vdW-DF2, 29 differences between them of over 0.2 eV (0.87 on average) were 58% off, and 86% had the right sign. So rev-vdW-DF2 missed our pass mark (0.2 eV and 25%, with differences under 50% off and 85% right in sign). RPBE met it. Trends between faces are barely tested. No measured case had a halogen, a precursor or a large ligand, or was on Mo or a silicide.", "A random 162 steps were searched again on PET-MAD alone, about three times as hard and from another seed. In rev-vdW-DF2 its top was over 0.1 eV lower (about 14% of a typical barrier) in 24, and that much higher in 11. Only 10 of the lower ones were converged saddles that lead to the products, and those were at most 0.5 eV lower.", "As a test of the program alone, VASP made r²SCAN+rVV10 single points on the same structures for 1099 steps of smaller fragments without spin. Its barriers differed from our DFT code's by a mean 0.004 eV (0.6% of their mean size), and by at most 0.03."], "outcome": "The top is a saddle that was converged on DFT's forces, with a negative curvature along its mode. DFT relaxations from its two sides gave the structures before and after it. Those could stop at 0.05 eV/Å, so either may be a shelf and no true minimum.", "top_above_the_reactants_eV": {"rev-vdW-DF2": 0.76, "r²SCAN+rVV10": 0.89, "optB88-vdW": 0.8, "RPBE": 0.54, "range": "0.35 eV, 47% of their mean size (0.13 eV without RPBE)"}, "reaction_energy_eV": {"rev-vdW-DF2": 0.18, "r²SCAN+rVV10": 0.26, "optB88-vdW": 0.23, "RPBE": 0.0, "range": "0.26 eV, 155% of their mean size (0.08 eV without RPBE)", "signs": "too near zero to tell"}, "rates": {"about": "By transition-state theory, at kT/h over the highest in free energy of the top and the two sides, with no tunnelling, diffusion or count of equivalent paths. Where two fragments meet, a constant is per site, and is to be multiplied by both coverages. The adsorbate's atoms vibrate harmonically on a rigid slab, with imaginary modes and those under 50 cm⁻¹ raised to that, which understates the entropy of what is loosely bound.", "°C": [200, 300, 400], "forward": {"rev-vdW-DF2_zero_point_change_to_the_top_eV": -0.17, "rev-vdW-DF2_prefactor_over_the_top_at_300_°C_per_s": "2.0e+13", "log10_rate_constant_per_s": {"rev-vdW-DF2": [6.9, 8.1, 8.9], "r²SCAN+rVV10": [5.6, 7.0, 8.0], "optB88-vdW": [6.5, 7.7, 8.6], "RPBE": [9.3, 10.0, 10.6], "range": [3.7, 3.0, 2.6], "range_without_RPBE": [1.3, 1.1, 0.9]}}, "backward": {"rev-vdW-DF2_zero_point_change_to_the_top_eV": 0.01, "rev-vdW-DF2_prefactor_over_the_top_at_300_°C_per_s": "2.2e+12", "log10_rate_constant_per_s": {"rev-vdW-DF2": [6.1, 7.2, 7.9], "r²SCAN+rVV10": [5.6, 6.7, 7.6], "optB88-vdW": [6.1, 7.2, 8.0], "RPBE": [6.5, 7.5, 8.2], "range": [0.9, 0.8, 0.6], "range_without_RPBE": [0.5, 0.5, 0.4]}}}, "in_rev-vdW-DF2": {"apart": {"CHCHCCHO*": "C to 2 Rh (×2); C to 1 Rh (×2); O to 2 Rh", "CHCHCCO*": "C to 2 Rh (×2); C to 1 Rh (×2)", "H*": "H to 2 Rh"}, "along_the_path": {"before": {"eV_against_the_top_on_the_structures_mesh": -0.05, "parting_C6–H7_Å": 1.22, "bonded": "C to 2 Rh (×2); C to 1 Rh"}, "top": {"eV_against_the_top_on_the_structures_mesh": 0.0, "parting_C6–H7_Å": 1.42, "bonded": "C to 2 Rh (×2); C to 1 Rh (×2); H to 2 Rh"}, "after": {"eV_against_the_top_on_the_structures_mesh": -0.59, "parting_C6–H7_Å": 3.67, "bonded": "C to 2 Rh (×2); C to 1 Rh (×2); H to 2 Rh"}}, "at_the_top": {"bonds_to_the_slab_Å": {"C1–Rh(s)": [2.04, 2.08], "C3–Rh(s)": [2.41], "C5–Rh(s)": [2.01, 2.06], "C6–Rh(s)": [2.38], "H7–Rh(s)": [1.83, 1.87]}, "own_bonds_Å": {"C1–H2": 1.1, "C1–C3": 1.44, "C3–H4": 1.1, "C3–C5": 1.44, "C5–C6": 1.47, "C6–O8": 1.21}, "bader_charge_e": -0.56, "bader_charges_e": {"C1": -0.22, "H2": 0.06, "C3": -0.05, "H4": 0.07, "C5": -0.19, "C6": 0.88, "H7": -0.06, "O8": -1.04}, "work_function_eV": {"clean": 5.37, "with_it": 5.41}, "d_band_centre_of_the_bonded_atoms_when_clean_eV": -1.69, "largest_move_of_a_slab_atom_Å": 0.13, "wavenumbers_cm-1": "183i 88 173 230 252 290 352 439 486 539 624 706 707 863 898 934 1031 1132 1168 1179 1338 1685 2963 2995", "structure_Å": "C1 0.00 0.00 1.60; H2 -0.05 -0.80 2.36; C3 -0.48 1.29 2.02; H4 -1.16 1.33 2.89; C5 0.01 2.53 1.49; C6 -0.54 3.80 1.99; H7 0.06 4.86 1.27; O8 -1.02 4.11 3.05; Rh(s) 1.34 -0.33 0.10; Rh(s) -1.35 -0.38 0.07; Rh(s) -1.45 2.31 0.06; Rh(s) 1.41 2.38 0.06; Rh(s) -1.32 5.01 0.09; Rh(s) 1.42 5.05 0.00"}}, "run_times": ["a search for a fragment's poses with the learned potential PET-MAD (88 atoms): 897 s on 16 vCPUs (Intel Xeon).", "a search for a step's saddles with the learned potential PET-MAD (88 atoms): 1,370 s on 16 vCPUs (Intel Xeon).", "rev-vdW-DF2 search for a saddle and its ends in our DFT code, with the learned potential PET-MAD choosing the steps (88 atoms): 901 s on 16 vCPUs (Intel Xeon).", "rev-vdW-DF2 relaxation of a slab in our DFT code (80 atoms): 67 s on 16 vCPUs (Intel Xeon).", "rev-vdW-DF2 single point on a slab in our DFT code, with a search for lower electronic states, 3 runs (80 to 88 atoms): 36 to 784 s each on 16 vCPUs (AMD EPYC, Intel Xeon).", "r²SCAN+rVV10 single point on a slab in our DFT code, with a search for lower electronic states, 2 runs (80 to 88 atoms): 157 to 638 s each on 16 vCPUs (AMD EPYC, Intel Xeon).", "optB88-vdW single point on a slab in our DFT code, with a search for lower electronic states, 2 runs (80 to 88 atoms): 129 to 142 s each on 16 vCPUs (Intel Xeon).", "RPBE single point on a slab in our DFT code, with a search for lower electronic states, 2 runs (80 to 88 atoms): 111 to 153 s each on 16 vCPUs (Intel Xeon).", "searches for saddles and their ends with a learned potential, and not DFT (88 atoms): 10 s on one shared H100.", "rev-vdW-DF2 force constants of an adsorbate by finite differences in our DFT code, 2 runs (88 atoms): 429 to 729 s each on 16 vCPUs (AMD EPYC, Intel Xeon)."]}